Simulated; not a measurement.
{"formula": "Cs2KPaS4", "space_group": "P2/m", "property": "orbital make-up of the electronic states", "method": {"name": "r²SCAN+rVV10, with Löwdin's projections of the states", "program": "our DFT code", "known_error": "In our tests on 61 crystals, our DFT code and VASP agreed within 0.05 eV on a centre and 1 point on a share nine times in ten, but another choice of orbitals often changes a share by 10 to 60% of itself, and typically moves a centre by 0.1 eV, or by 0.3 for an early metal's d and 0.7 for a metal's p."}, "notes": ["Our DFT code projects the states on free atoms' orbitals, made orthogonal by Löwdin's method, and our own script averages over energy, so counts and shares are approximate.", "A shell's centre is the mean energy of the middle 80% of its filled states, over all its element's atoms, and its marks are the means around their 10% and 90% points. Its count includes its share of the bonds, so a formally empty shell has one too.", "Energies are from the valence-band top, and states are counted down to −12 eV, or −17 for Cs 5p, K 3p, Pa 6d and S 3p. A shell may have gaps between its marks, so its centre is a mean and needn't be a level. Weight in a distant band can pull a mark far out, and the centre too.", "In reality the 5f states of Pa are much changed by spin–orbit coupling and by correlation, which are left out, so their figures are only a rough guide.", "The shares of the highest filled and the lowest empty state are means over any states that are degenerate with them. Those within 0.3 eV can differ, since a flatter band nearby can outweigh that state.", "The rest of the states lies in shells that aren't named, such as most elements' outer s, or in no orbital, as between the atoms. Most metals' empty p shells aren't projected on, so their neighbours' counts and shares take in part of that weight.", "The empty d shell of Cs isn't projected on, so the other atoms' shares take in part of that weight.", "The d shell of Pa is wide enough to take in part of the neighbours' states, so its weight in the filled states can be too high.", "These states are calculated without spin–orbit coupling, which would split Cs 5p.", "The remaining notes are on the crystal's structure and ground state.", "Few compounds of Pa have been made, so a missing competing phase is likelier than usual.", "The gap in r²SCAN+rVV10 is typically 20 to 30% too narrow, by our tests.", "With spin–orbit coupling a gap in r²SCAN+rVV10 is usually too narrow, so it needn't be nearer the real one than the gap without."], "structure": {"cell": {"a": 7.636, "b": 4.221, "c": 8.289, "beta": 107.1}, "sites": [["Cs", "1a", 0, 0, 0], ["Cs", "1e", 0.5, 0.5, 0], ["K", "1f", 0, 0.5, 0.5], ["Pa", "1g", 0.5, 0, 0.5], ["S", "2m", 0.2877, 0, 0.6868], ["S", "2n", 0.3057, 0.5, 0.3176]], "relaxed_in": "r²SCAN+rVV10", "starting_structure": "a calculated one from the Alexandria database"}, "values": {"filled_shells": {"Cs 5p": {"electrons_per_atom": 6.0, "centre_eV": -8.2, "lower_mark_eV": -9.0, "upper_mark_eV": -7.4}, "K 3p": {"electrons_per_atom": 6.0, "centre_eV": -12.42, "lower_mark_eV": -12.5, "upper_mark_eV": -11.8}, "Pa 6d": {"electrons_per_atom": 2.7, "centre_eV": null, "lower_mark_eV": null, "upper_mark_eV": -1.3}, "Pa 5f": {"electrons_per_atom": 1.7, "centre_eV": -0.96, "lower_mark_eV": -2.8, "upper_mark_eV": -0.5}, "S 3p": {"electrons_per_atom": 4.8, "centre_eV": -1.37, "lower_mark_eV": -2.6, "upper_mark_eV": -0.4}}, "shares_within_0.3_eV_of_the_valence_band_top_percent": {"S 3p": 94, "Pa 5f": 2, "Pa 6d": 1, "the rest": 4}, "shares_within_0.3_eV_of_the_conduction_band_bottom_percent": {"Pa 5f": 94, "S 3p": 2, "Pa 6d": 2, "the rest": 2}, "shares_of_the_highest_filled_state_percent": {"S 3p": 97, "the rest": 3}, "shares_of_the_lowest_empty_state_percent": {"Pa 5f": 95, "S 3p": 1, "the rest": 4}}, "ground_state": {"method": "r²SCAN+rVV10", "program": "our DFT code", "energy_above_hull_meV_per_atom": 0, "magnetic_order": "none"}, "notes_on_the_results": {"notes": ["Part of Pa 6d lies far down, among the s bands, which pull its lower mark down to −11.4 eV, and can pull its centre too, which comes out at −3.72 eV, so neither is given as a value.", "The highest energy at which Cs 5p holds most of the states is −7.22 eV, and the next band begins 4.10 eV above that. The highest energy at which K 3p holds most of the states is −12.27 eV, and the next band begins 0.25 eV above that."]}, "run_times": {"this_property": ["Our DFT code, r²SCAN+rVV10 single point with density of states (8 atoms, 96 k-points, 728-point k-mesh for the density of states): 42 s on 16 vCPUs (Intel Xeon)."]}}